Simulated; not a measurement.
{"formula": "MgIn2GeO6", "space_group": "R3", "property": "band gap under pressure", "method": {"name": "r²SCAN, from cells of slightly less and more volume with the shape and atoms relaxed, at 0 K", "program": "dft", "known_error": "In our tests of r²SCAN on nine mostly stiff crystals without moments, the gap's dE/d ln V was on average 1.0 eV from the measured one and its dE/dP 7 meV per GPa, though a soft crystal's error per GPa can be many times that."}, "notes": ["The remaining notes are on the crystal's structure and ground state.", "The gap in r²SCAN is typically 20 to 30% too narrow, by our tests."], "structure": {"cell": {"a": 5.249, "c": 13.837}, "sites": [["Mg", "3a", 0, 0, 0], ["In", "3a", 0, 0, 0.2176], ["In", "3a", 0, 0, 0.721], ["Ge", "3a", 0, 0, 0.5081], ["O", "9b", 0.0279, 0.7296, 0.5987], ["O", "9b", 0.0505, 0.3363, 0.1054]], "relaxed_in": "r²SCAN", "starting_structure": "a calculated one from the Alexandria database"}, "values": {"gap_slope_with_pressure_meV_per_GPa": 38.5, "gap_slope_with_log_volume_eV": -6.18, "least_direct_gap_slope_with_log_volume_eV": -6.05, "hydrostatic_bulk_modulus_GPa": 161}, "ground_state": {"method": "r²SCAN", "program": "dft", "energy_above_hull_meV_per_atom": 42, "band_gap_eV": 2.77, "magnetic_order": "none"}, "notes_on_the_results": {"notes": ["With 2% less and more volume (steps of 0.02 in ln V), and the shape and atoms relaxed, the pressure changes by +3.35 and −3.08 GPa, which is a bulk modulus of 161 GPa. Each 1% of volume changes a by 0.25% and c by 0.49%.", "The r²SCAN gap changes by +122 meV when squeezed and by −125 meV when stretched, so dE/d ln V is −6.18 eV and dE/dP is 38.5 meV per GPa.", "The least direct gap changes by +120 meV when squeezed and by −122 meV when stretched, so its dE/d ln V is −6.05 eV and its dE/dP is 37.6 meV per GPa."]}, "run_times": {"this_property": ["r²SCAN relaxation in a fixed cell, 5 runs (10 atoms, 7×7×7 k-mesh): from 9 s (2 steps) to 14 s (6 steps) on 16 vCPUs (AMD EPYC), summing to 56 s.", "r²SCAN single point with band energies, 3 runs (10 atoms, 98 k-points): from 8 s (bands at 42 k-points) to 12 s (bands at 52 k-points) on 4 vCPUs (AMD EPYC), summing to 32 s.", "Together these used 17 vCPU-minutes."]}}